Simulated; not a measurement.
{"formula": "Pd3CuBe2", "space_group": "P4/mmm", "property": "plasma frequency and Fermi velocity", "method": {"name": "r²SCAN", "program": "The DFT code and BoltzTraP2 26.3.1", "known_error": "In our tests on 28 metals, its plasma frequencies missed the measured ones by 13% in the median and were mostly too high, most of all in the magnets Fe and FeSn, at 1.7 and 2.6 times the measured."}, "notes": ["BoltzTraP2 interpolated the bands from 270 irreducible k-points. The sums over the Fermi surface are at 300 K, without spin–orbit coupling. The plasma frequency is Drude's, unscreened. All electrons are taken to have one mean free path λ, which isn't calculated. Correlations that make electrons heavier are left out."], "structure": {"cell": {"a": 2.793, "c": 9.085}, "sites": [["Pd", "1a", 0, 0, 0], ["Pd", "2g", 0, 0, 0.3084], ["Cu", "1d", 0.5, 0.5, 0.5], ["Be", "2h", 0.5, 0.5, 0.1618]], "relaxed_in": "r²SCAN", "starting_structure": "a calculated one from the Open Quantum Materials Database"}, "values": {"plasma_frequency_eV": 6.47, "rms_fermi_velocity_1e5_m_per_s": 9.09, "resistivity_times_mean_free_path_1e-16_ohm_m2": 11.5, "lowest_plasma_frequency_eV": 6.38, "highest_plasma_frequency_eV": 6.65, "resistivity_times_mean_free_path_along_best_axis_1e-16_ohm_m2": 9.54, "resistivity_times_mean_free_path_along_worst_axis_1e-16_ohm_m2": 12.8}, "ground_state": {"method": "r²SCAN", "program": "dft", "energy_above_hull_meV_per_atom": 0, "magnetic_order": "none"}, "notes_on_the_results": {"notes": ["The plasma frequency is 6.38 eV in the ab plane and 6.65 along c, with a root mean square of 6.47. On their own k-mesh, these sums have 0.23 states per eV and atom at the Fermi level.", "The resistivity times λ is 12.8 × 10⁻¹⁶ Ω m² in the ab plane and 9.54 along c, with a harmonic mean of 11.5."]}, "run_times": {"this_property": ["r²SCAN single point with band energies, 3 runs (6 atoms, 588 k-points): from 10 s (bands at 112 k-points) to 22 s (bands at 320 k-points) on 4 vCPUs (Intel Xeon), summing to 43 s.", "BoltzTraP2, band interpolation and Boltzmann transport, 2 runs (6 atoms, 5 bands): 10 s (112 irreducible k-points) and 10 s (270 irreducible k-points) on 4 vCPUs (Intel Xeon).", "Together these used 4.2 vCPU-minutes."]}}